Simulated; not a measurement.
{"formula": "RbAc5Te8", "space_group": "I-4", "property": "relaxed structure and formation energy", "method": {"name": "r²SCAN+rVV10", "program": "our DFT code", "known_error": "On compounds with a large volume per atom in our tests, it missed measured formation enthalpies by 0.06 eV per atom and volumes by 1.7% on average."}, "notes": ["A learned potential took the relaxation's first steps, and DFT finished it. No distortion of lower symmetry was looked for, except any that an order of spins or orbitals brings, so the crystal may be unstable against one.", "The values with spin–orbit coupling rest on a further run, with no atom moved. All the others leave it out. In our tests on six compounds, our DFT code and VASP differed by 0.01 eV per atom on average in the coupling's effect on the formation energy.", "The hull is built from a list of measured and predicted phases of these elements, in the same method. Most of those were relaxed by a learned potential and then loosely by DFT, which in a few left the potential's cell as it was.", "A label such as Ac1 counts that element's sites, in the structure's order.", "The formation energy is relative to bcc Rb, fcc Ac and trigonal Te.", "Our list of phases has no other structure of this formula, so none was compared.", "Actinium has no stable isotope, so this crystal is radioactive.", "The gap in r²SCAN+rVV10 is typically 20 to 30% too narrow, by our tests.", "With spin–orbit coupling a gap in r²SCAN+rVV10 is usually too narrow, so it needn't be nearer the real one than the gap without."], "values": {"formation_energy_eV_per_atom": -1.892, "energy_above_hull_meV_per_atom": 0, "cohesive_energy_eV_per_atom": 4.75, "band_gap_eV": 1.87, "gap_is_direct": true, "least_direct_gap_eV": 1.87, "density_g_per_cm3": 7.36, "volume_Å3_per_atom": 36.11, "magnetic_order": "none", "formation_energy_with_spin_orbit_eV_per_atom": -1.881, "band_gap_with_spin_orbit_eV": 1.57, "least_direct_gap_with_spin_orbit_eV": 1.57, "dimensions_of_bonding": 3, "is_polar": false, "nearest_neighbours_Å": {"Ac–Te": 3.33, "Rb–Te": 3.49}, "neighbours": {"Rb": "8 Te (4 at 3.49 and 4 at 3.65 Å)", "Ac1": "8 Te (4 at 3.37 and 4 at 3.52 Å)", "Ac2": "8 Te at 3.33 to 3.63 Å", "Te1": "5 Ac at 3.33 to 3.63 Å and 1 Rb at 3.65 Å", "Te2": "5 Ac at 3.36 to 3.53 Å and 1 Rb at 3.49 Å"}, "lowest_mixture_of_other_formulas": [{"formula": "Ac2Te3", "space_group": "Pnma", "share_of_atoms": 0.714, "formation_energy_eV_per_atom": -1.921, "structure_is_by_analogy": true}, {"formula": "RbAcTe2", "space_group": "R-3m", "share_of_atoms": 0.286, "formation_energy_eV_per_atom": -1.763, "structure_is_by_analogy": true}], "energy_above_that_mixture_meV_per_atom": -16}, "structure": {"cell": {"a": 10.058, "c": 9.994}, "sites": [["Rb", "2a", 0, 0, 0], ["Ac", "2c", 0, 0.5, 0.25], ["Ac", "8g", 0.13, 0.2529, 0.6287], ["Te", "8g", 0.0752, 0.1784, 0.3086], ["Te", "8g", 0.0797, 0.3339, 0.9511]], "relaxed_in": "r²SCAN+rVV10", "before_relaxation": {"source": "a calculated one from the Alexandria database", "space_group": "I-4", "cell": {"a": 10.103, "c": 10.045}, "sites": [["Rb", "2a", 0, 0, 0], ["Ac", "2c", 0, 0.5, 0.25], ["Ac", "8g", 0.13, 0.2531, 0.6288], ["Te", "8g", 0.0757, 0.1786, 0.3093], ["Te", "8g", 0.0807, 0.3354, 0.9512]]}}, "notes_on_the_results": {"notes": ["Through its 8 Te, Ac1 shares faces with 8 Ac, and corners with 8 Ac. Through its 8 Te, Ac2 shares faces with 6 Ac, edges with 4 Ac, and corners with 6 Ac. That count leaves out Rb.", "No moments survive from a start with parallel spins.", "The band gap is direct, at Γ."]}, "run_times": {"relaxation_and_ground_state": ["The learned potential PET-MAD, first guess at the structure, which DFT may not use (14 atoms): 13 s on 4 vCPUs (Intel Xeon).", "Our DFT code, r²SCAN+rVV10 single point, 2 runs (14 atoms): 28 s (16 k-points) and 1.7 min (3×3×3 k-mesh, spin-polarised) on 4 vCPUs (Intel Xeon).", "Our DFT code, r²SCAN+rVV10 relaxation, 2 runs (14 atoms): 23 s (72 k-points, 2 steps) and 56 s (3×3×3 k-mesh, 8 steps) on 16 vCPUs (AMD EPYC).", "Our DFT code, r²SCAN+rVV10 single point with band energies (14 atoms, 3×3×3 k-mesh, bands at 27 k-points): 45 s on 16 vCPUs (Intel Xeon).", "Our DFT code, r²SCAN+rVV10 single point with band energies, 5 runs (14 atoms, 3×3×3 k-mesh): from 47 s (bands at 7 k-points) to 79 s (bands at 4 k-points) on 4 vCPUs (Intel Xeon), summing to 5.3 min.", "Our DFT code, r²SCAN+rVV10+SOC single point with band energies, 2 runs (14 atoms, 16 k-points): 62 s (bands at 9 k-points) and 19 min (with a search for the band edges over many further k-points) on 16 vCPUs.", "Together these used 6.4 vCPU-hours."]}}